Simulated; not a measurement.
{"formula": "Ti3NbB4", "space_group": "Pm", "property": "relaxed structure and formation energy", "method": {"name": "r²SCAN", "program": "dft", "known_error": "On alloys and other crystals with few anions or none in our tests, it missed measured formation enthalpies by 0.05 eV per atom and volumes by 1.5% on average. Its competing phases and elements may have used one too. Put on one zero, their energies agreed within 0.13 meV per atom in nine of ten, but about one magnetic run in fifty ended in another state."}, "notes": ["A learned potential took the relaxation's first steps, and DFT finished it. No distortion of lower symmetry was looked for, except any that an order of spins or orbitals brings, so the crystal may be unstable against one.", "The hull is built from a list of measured and predicted phases of these elements, in the same method. Most of those were relaxed by a learned potential and then loosely by DFT, which in a few left the potential's cell as it was.", "In our tests the cohesive energies of 22 transition metals missed by 0.4 eV per atom on average, and a compound carries its elements' errors in proportion.", "The states at the Fermi level are averaged over about 0.1 eV.", "A label such as Ti1 counts that element's sites, in the structure's order.", "The formation energy is relative to ω-Ti (lower in r²SCAN than its usual form), bcc Nb and α-rhombohedral B.", "Our list of phases has no other structure of this formula, so none was compared."], "structure": {"cell": {"a": 4.606, "b": 3.066, "c": 6.127, "beta": 90.08}, "sites": [["Ti", "1a", 0, 0, 0], ["Ti", "1a", 0.2553, 0, 0.4985], ["Ti", "1b", 0.502, 0.5, 0.1455], ["Nb", "1b", 0.7549, 0.5, 0.6454], ["B", "1a", 0.4716, 0, 0.8552], ["B", "1a", 0.7792, 0, 0.3483], ["B", "1b", 0.2751, 0.5, 0.7946], ["B", "1b", 0.9784, 0.5, 0.2904]], "relaxed_in": "r²SCAN", "before_relaxation": {"source": "a guess, made by putting other elements into another crystal's structure, and relaxing or resizing it with learned potentials", "space_group": "Pm", "cell": {"a": 4.606, "b": 3.082, "c": 6.115, "beta": 90.23}, "sites": [["Ti", "1a", 0, 0, 0], ["Ti", "1a", 0.2523, 0, 0.4962], ["Ti", "1b", 0.4997, 0.5, 0.144], ["Nb", "1b", 0.7519, 0.5, 0.6447], ["B", "1a", 0.4669, 0, 0.8533], ["B", "1a", 0.7779, 0, 0.3465], ["B", "1b", 0.2709, 0.5, 0.7917], ["B", "1b", 0.9784, 0.5, 0.2886]]}}, "values": {"formation_energy_eV_per_atom": -0.885, "energy_above_hull_meV_per_atom": 1, "cohesive_energy_eV_per_atom": 6.54, "band_gap_eV": 0.0, "states_at_fermi_level_per_eV_per_atom": 0.42, "unenhanced_sommerfeld_coefficient_mJ_per_K2_per_mol_of_atoms": 1.0, "density_g_per_cm3": 5.37, "volume_Å3_per_atom": 10.82, "magnetic_order": "none", "dimensions_of_bonding": 3, "is_polar": true, "nearest_neighbours_Å": {"B–B": 1.82, "Ti–B": 2.35, "Nb–B": 2.38}, "neighbours": {"Ti1": "7 B (5 at 2.35, 1 at 2.37 and 1 at 2.59 Å), 2 Nb at 2.89 Å and 8 Ti at 2.90 to 3.29 Å", "Ti2": "7 B at 2.37 to 2.58 Å, 6 Ti at 2.89 to 3.29 Å and 4 Nb at 2.91 Å", "Ti3": "7 B at 2.35 to 2.57 Å, 8 Ti at 2.89 to 3.07 Å and 2 Nb at 3.28 Å", "Nb": "7 B at 2.38 to 2.56 Å, 8 Ti (2 at 2.89, 4 at 2.91 and 2 at 3.28 Å) and 2 Nb at 3.07 Å", "B1, B2 and B3": "2 B at 1.82 Å (115° apart), 5 Ti at 2.35 to 2.59 Å and 2 Nb at 2.38 to 2.56 Å", "B4": "2 B at 1.82 Å (115° apart), 6 Ti (2 at 2.35, 3 at 2.37 and 1 at 2.57 Å) and 1 Nb at 2.41 Å"}, "lowest_mixture_of_other_formulas": [{"formula": "TiB", "space_group": "Pnma", "share_of_atoms": 0.5, "formation_energy_eV_per_atom": -0.893, "structure_is_from": "the Materials Project"}, {"formula": "TiNbB2", "space_group": "Amm2", "share_of_atoms": 0.5, "formation_energy_eV_per_atom": -0.88, "structure_is_from": "the Materials Project"}], "energy_above_that_mixture_meV_per_atom": 1}, "notes_on_the_results": {"notes": ["The relaxed crystal is itself among the listed phases, one built by analogy with a form of Ti₃MoB₄.", "No lower state came from starting with parallel or opposed spins."]}, "run_times": {"relaxation_and_ground_state": ["The learned potential PET-MAD, first guess at the structure, which DFT may not use (8 atoms): 12 s on 4 vCPUs (AMD EPYC).", "r²SCAN single point, 8 runs (8 atoms): from 12 s (96 k-points, spin-polarised) to 22 s (360 k-points, spin-polarised, light settings) on 4 vCPUs (AMD EPYC), summing to 2.5 min.", "r²SCAN single point, 3 runs: from 8 s (8 atoms, 1,008 k-points) to 22 s (16 atoms, 180 k-points, spin-polarised, light settings) on 16 vCPUs (AMD EPYC), summing to 44 s.", "r²SCAN relaxation (8 atoms, 420 k-points, 5 steps): 12 s on 16 vCPUs (AMD EPYC).", "r²SCAN single point with band energies (8 atoms, 500 k-points, bands at 645 k-points): 16 s on 16 vCPUs (AMD EPYC).", "Together these used 30 vCPU-minutes."]}}